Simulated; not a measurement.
{"formula": "K3IrF7", "space_group": "Cm", "property": "magnetic ground state among collinear orders", "method": {"name": "r²SCAN", "program": "The DFT code, and the DFT code for spin–orbit coupling, in r²SCAN's locally collinear form", "known_error": "On insulators without a U in our tests, it told rightly whether a magnet has a net moment or is an antiferromagnet in 124 of 135, missed measured ordered moments by 0.4 μB on average, and gave an order to 9 of 22 that really have none. Its competing phases and elements may have used any of our builds. Put on one zero, their energies agreed within 0.13 meV per atom in nine of ten, but about one magnetic run in fifty ended in another state."}, "notes": ["The moments are spins alone, and a site's is that within a sphere whose radius is about 0.4 of its atom's shortest bond. That holds only a third to three quarters of a 4d or 5d ion's spin.", "A label such as F4 counts that element's sites, in the structure's order.", "The values with spin–orbit coupling rest on a further run, with no atom moved and the spins started along c. All the others leave it out.", "The magnetic orders were compared without spin–orbit coupling, which is strong on Ir, and can change which is lowest."], "caution": "Some of these results are doubtful; see the notes after them.", "values": {"magnetic_order": "ferromagnetic", "kind_of_order_is_decided_in_this_method": false, "net_moment_μB_per_formula_unit": 1.0, "magnetisation_T": 0.063, "site_moments_μB": {"Ir": 0.51, "F4": 0.06, "F5": 0.05}, "with_spin_orbit": {"sizes_of_spin_moments_μB": {"Ir": 0.09}, "net_spin_moment_μB_per_formula_unit": 0.17}, "without_it_on_the_same_k_points": {"sizes_of_spin_moments_μB": {"Ir": 0.51}, "net_spin_moment_μB_per_formula_unit": 1.0}, "list_of_orders": [{"order": "parallel spins", "energy_meV_per_magnetic_atom": 0}, {"order": "spins opposed in none of the Ir–Ir pairs at 5.30 Å and all at 6.99 Å", "energy_meV_per_magnetic_atom": 0.0}, {"order": "spins opposed in half of the Ir–Ir pairs at 5.30 Å and all at 6.99 Å", "energy_meV_per_magnetic_atom": 0.1}, {"order": "spins opposed in half of the Ir–Ir pairs at 5.30 Å and none at 6.99 Å", "energy_meV_per_magnetic_atom": 0.1}, {"order": "spins opposed in all of the Ir–Ir pairs at 5.30 Å and all at 6.99 Å", "energy_meV_per_magnetic_atom": 0.2}]}, "structure": {"cell": {"a": 7.219, "b": 7.765, "c": 6.99, "beta": 109.45}, "sites": [["K", "2a", 0, 0, 0], ["K", "4b", 0.0922, 0.2666, 0.5515], ["Ir", "2a", 0.499, 0, 0.0628], ["F", "2a", 0.3845, 0, 0.2873], ["F", "2a", 0.605, 0, 0.8357], ["F", "2a", 0.8997, 0, 0.614], ["F", "4b", 0.1746, 0.3213, 0.2086], ["F", "4b", 0.3197, 0.1741, 0.9111]], "relaxed_in": "r²SCAN", "starting_structure": "a calculated one from the Alexandria database"}, "ground_state": {"method": "r²SCAN", "program": "The DFT code, and the DFT code for spin–orbit coupling, in r²SCAN's locally collinear form", "energy_above_hull_meV_per_atom": 49}, "notes_on_the_results": {"notes": ["By their coarse meshes of k-points, the list's energies can be several meV off.", "The lowest orders that were compared lie within 1 meV per magnetic atom of each other, so in this method the crystal would order only below about 10 K, if at all, unless other pairs of spins couple more strongly.", "The crystal's relaxation moved far from the starting structure.", "The magnetic order is undecided, since the lowest states are too close to rank with confidence. One of them has opposed spins and no net moment, and the values are for another.", "This is the lowest state found from 11 collinear starts. The list's distances and energies, per Ir, are from rougher runs with fewer k-points, on the structure relaxed from parallel spins. With the full k-points, and relaxed only where that promised a gain, the best other state lies within 0.1 meV per Ir of it. The list leaves out further states, from +0.2 up.", "Without a U, the gap in r²SCAN of a compound with moments on an open d shell can be several times too narrow.", "The two runs' gaps are 0.83 eV with the coupling and 0.68 eV without it, and the gap that is given adds that change to the ground state's own.", "With spin–orbit coupling, Ir's spin density can point many ways within each atom, and r²SCAN has no unique form for that. The run with it takes the locally collinear form, which follows the spin's direction at each point. The gap and Ir's spin can depend strongly on that choice, and on the code. The projected form, which is the DFT code's default and takes only the spin along one axis, tends to give narrower gaps, and the multicollinear form wider ones. None is known to be the most accurate.", "The integral of the spin density's size, whatever its direction, is 1.08 μB per formula unit with the coupling and 1.08 without it."]}}